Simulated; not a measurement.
{"material": "amorphous Si₄₀Al₃₆La₂₄ oxide", "nominal_atomic_percent": {"Al": 13.33, "La": 8.89, "O": 62.96, "Si": 14.81}, "how_its_cells_were_made": "The learned potential PET-MAD-S 1.6 cooled 6 melts of about 99 atoms (starting temperature 3600 to 4300 K) at 79 to 95 K/ps, with its pressure corrected to DFT's, to 45% of their starting temperature, and then to 300 K in a few ps. VASP, in r²SCAN+rVV10 without spin, then relaxed each glass's atoms and volume at 0 K. Springs kept the hot anions from pairing. So fast a quench leaves more disorder than a real glass has, and the composition may really crystallise or unmix.", "cell": "Number 3 of 6. One cell's values scatter about the glass's.", "atoms_in_the_cell": {"Al": 13, "La": 9, "O": 61, "Si": 14}, "structure": {"method": "A learned potential's quench, last relaxed in r²SCAN+rVV10 by our DFT code.", "cubic_cell_side_angstrom": 10.709, "positions_angstrom": {"Al": [[0.62, 2.53, 7.28], [5.82, 9.88, 1.66], [4.17, 9.81, 6.21], [5.43, 5.08, 8.88], [8.11, 0.35, 5.42], [9.09, 3.73, 10.43], [7.4, 8.53, 10.5], [10.08, 5.37, 7.99], [10.68, 1.82, 4.5], [9.47, 6.72, 0.82], [0.48, 1.91, 1.21], [10.33, 4.77, 5.37], [8.58, 0.71, 0.33]], "La": [[5.69, 2.53, 0.07], [7.69, 3.5, 6.8], [0.61, 9.45, 5.77], [3.6, 6.88, 7.33], [9.84, 9.75, 2.42], [2.04, 4.58, 10.64], [4.14, 2.23, 7.03], [7.83, 7.61, 7.31], [3.3, 1.29, 3.23]], "O": [[4.17, 6.14, 1.35], [2.13, 10.56, 9.47], [0.72, 5.7, 4.4], [9.7, 0.3, 4.6], [4.24, 3.51, 1.71], [4.02, 8.67, 9.38], [1.69, 8.0, 9.01], [5.97, 7.97, 0.76], [9.07, 5.54, 6.42], [5.36, 10.55, 10.6], [8.29, 7.11, 10.17], [7.15, 1.48, 4.51], [10.7, 3.32, 0.29], [6.59, 5.83, 2.23], [2.69, 8.95, 6.53], [7.88, 1.1, 7.0], [9.77, 7.98, 4.52], [8.72, 7.56, 2.24], [9.71, 3.17, 5.02], [9.72, 10.0, 7.26], [8.87, 4.44, 8.84], [8.01, 2.37, 10.65], [2.28, 8.76, 0.76], [6.06, 5.28, 10.5], [7.69, 9.88, 0.9], [0.35, 5.8, 9.56], [10.33, 0.49, 0.66], [4.07, 9.63, 2.37], [3.47, 3.06, 4.58], [8.72, 5.4, 3.66], [6.52, 9.36, 3.23], [1.58, 9.91, 3.14], [3.53, 4.91, 6.32], [0.46, 4.31, 7.01], [7.2, 3.34, 2.61], [5.88, 3.43, 8.44], [2.14, 1.87, 0.51], [4.51, 5.35, 3.83], [4.0, 0.55, 5.32], [6.59, 8.9, 8.95], [8.73, 4.95, 1.04], [7.24, 7.23, 4.63], [4.02, 1.77, 9.42], [1.07, 1.53, 5.88], [4.87, 10.49, 7.75], [10.44, 8.12, 0.03], [7.4, 9.5, 5.7], [2.26, 4.89, 2.45], [1.86, 2.39, 8.54], [9.97, 1.89, 8.13], [8.51, 1.11, 2.24], [2.26, 7.45, 3.06], [5.86, 1.07, 2.17], [10.16, 7.28, 7.93], [5.94, 6.28, 7.71], [8.47, 0.06, 9.4], [5.09, 8.46, 5.52], [0.29, 6.21, 1.7], [0.78, 1.91, 2.94], [5.72, 3.71, 5.66], [3.67, 5.26, 9.13]], "Si": [[5.24, 9.78, 9.17], [5.75, 6.37, 0.95], [3.9, 4.92, 2.41], [2.61, 8.9, 2.36], [7.82, 4.8, 2.4], [6.44, 8.68, 4.65], [8.66, 7.06, 3.8], [2.49, 1.42, 9.7], [9.06, 0.55, 8.03], [4.34, 4.32, 5.07], [2.53, 9.06, 9.92], [7.19, 1.71, 2.94], [1.28, 6.12, 2.95], [0.2, 7.44, 9.38]]}}, "density": {"method": "The volume that VASP's r²SCAN+rVV10 gave after the learned potential's quench.", "known_error": "It was 4% from the measured density (root mean square) in 45 oxide glasses and dense films.", "g_per_cm3": 4.02}, "thermal_conductivity": {"method": "Calculated by the harmonic theory of Allen and Feldman, in r²SCAN+rVV10 without spin, by our plane-wave PAW DFT code. That relaxed the cell's atoms again at its volume, to 0.003 eV/Å, and found its force constants by perturbation theory, at 500 eV and Γ. They were interpolated to 4×4×4 wavevectors, with the long-ranged forces of the Born charges. A mode's diffusivity sums its couplings to the others by the heat flux, and we gave that sum's delta function a Gaussian's standard deviation of 1.4 meV, which is four spacings of the lower half of the modes. The modes have Bose–Einstein statistics, and the structure is frozen at every temperature. Anharmonicity, the long free paths of sound waves, any electrons' heat and a film's interfaces are left out.", "known_error": "It usually reads low, and it failed its check on films. For about 55 bulk oxide glasses at room temperature, it gave a median 0.8 of the measured value, and 0.65 to 1.1 for eight in ten. About a quarter of those were measured as diffusivities, which we multiplied by our own heat capacities. For 19 oxide and nitride films the median was 0.8 too, but that range was 0.5 to 1.6, and it predicted the changes between one laboratory's films no better than assuming none. In–Zn and In–Ga–Zn oxides read 0.45 to 0.75, and no oxide of Hf or Zr could be checked. Other temperatures are nearly unchecked, and the cold values can be much lower still, as Si₃N₄'s was at 100 K.", "at_300_k_w_per_m_k": 0.867, "along_x_y_and_z_at_300_k_w_per_m_k": [0.794, 0.828, 0.978], "by_temperature_w_per_m_k": {"100 K": 0.409, "150 K": 0.584, "200 K": 0.71, "250 K": 0.801, "300 K": 0.867, "400 K": 0.953, "500 K": 1.0, "600 K": 1.04}}, "dielectric_response": {"method": "Perturbation theory in r²SCAN+rVV10 by our DFT code, on a shifted 2×2×2 mesh, with the ions' part from the harmonic modes at Γ. One soft mode can dominate that part in a cell.", "known_error": "These weren't themselves checked against measurements. In 356 oxide cells both constants were a median 2% above those of a method in VASP, whose static constant erred by about 25% against measured oxides. That one was 1.6 to 1.8 times too high for five of nine films with much La or Zr, and only 0.4 to 0.6 of the four highest measured constants, those of Nb₂O₅, SrTa₂O₆, LaLuO₃ and a bismuth borate.", "electronic_dielectric_constant": 3.06, "static_dielectric_constant": 12.4, "mean_born_charges_e": {"Al": 2.75, "La": 4.03, "O": -1.93, "Si": 3.27}}, "run_times": ["r²SCAN+rVV10 relaxation, perturbation theory with a field and Allen–Feldman sums in our DFT code (97 atoms): 448 s on 16 vCPUs (AMD EPYC)."]}